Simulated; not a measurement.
{"material": "amorphous SiO₂/largely crystalline HfO₂ with an oxide layer of 50% Tb and 50% W", "family": "dipole layers between amorphous silica and largely crystalline hafnia", "design": {"dopant": "W", "codopant": "Tb", "share": 50}, "added_cations_1e14_per_cm2": {"Tb": 3.63, "W": 3.63}, "method": "Learned potentials made this structure. NEP89 quenched the two films, and PET-MAD relaxed them, and then, with every mass set to 25 u, melted the middle of the stack at 5000 K, held it at 3200 K for 4.5 ps, cooled it to 1400 K in 9 ps and then to 100 K, and relaxed it. r²SCAN in our DFT code at 500 eV (PAW, Γ point, dipole correction) then relaxed it for up to 12 steps, towards 0.12 eV/Å. Atoms tagged 0 stayed where the potentials put them, and those tagged 2 moved as one body. The undoped stacks' and crystalline oxides' values were calculated beforehand in our DFT code, with the same PAW files. A threshold shift is the vacuum step of a blank, which is the same stack with a layer of HfO₂, less this stack's. The learned potential is poor for open 4f shells, so it melted Y in place of Tb, and only the DFT relaxation tells the two apart. There Tb is trivalent, with its 4f electrons held in the core, so their levels are left out of the gap.", "check_against_measurements": "This method missed its check: for six elements, differences between mean shifts were 0.32 V off, where 0.25 was allowed and predicting no change gives 0.44. That supports a large change's direction, and not its size. The other quantities are unchecked. No measured shift was compared for Tb. No measured shift was compared for W.", "limits": "There is no silicon channel, gate metal or fixed charge, and the layer was put at the interface by hand. The potentials have no explicit long-range electrostatics. PET-MAD's energies favour large dipoles more than r²SCAN's do, so it probably exaggerates differences between layers. The slab's free faces can set its gap. The melt's height is fixed by an assumed volume for each oxide, which the added thickness mostly repeats.", "note": "This is one small glass. Its step scatters from glass to glass by 0.6 to 1.2 V, depending on the layer, so only the mean of many is a prediction. A state's shares are as our DFT code divides it among the atoms, and another division would give other shares.", "caution": "Some of these results are doubtful; see the notes after them.", "zero_of_the_shifts": "The blank only adds HfO₂ to HfO₂, which should shift nothing, yet its vacuum step lies 0.26 ± 0.05 V from that of the stack with no layer, for an unknown cause. So the zero of these shifts is unsure by about that much, and those from the blank were mostly more negative than the measured ones. This layer's mean shift is negative from the blank and positive from the stack with no layer, so the calculation doesn't show which way it moves a threshold.", "threshold_shift_of_all_cells_V": {"mean": -0.208, "standard_error": 0.063, "cells": 125, "mean_from_the_stack_with_no_layer": 0.048}, "r2SCAN": {"vacuum_step_hafnia_less_silica_eV": -0.978, "slab_gap_eV": 2.911, "highest_filled_state_shares": {"Si": 0.0, "O": 0.96, "Hf": 0.04, "W": 0.0, "Tb": 0.0}, "lowest_empty_state_shares": {"Si": 0.02, "O": 0.37, "Hf": 0.0, "W": 0.58, "Tb": 0.02}, "threshold_shift_V": -0.441, "largest_force_left_eV_per_angstrom": 0.081, "dopants": {"Tb": {"effective_coordination_number": 5.46, "oxygen_bond_angstrom": 2.3, "share_of_its_oxygens_on_Si": 0.36, "share_of_its_oxygens_on_Hf": 0.59}, "W": {"effective_coordination_number": 4.77, "oxygen_bond_angstrom": 1.856, "share_of_its_oxygens_on_Si": 0.24, "share_of_its_oxygens_on_Hf": 0.57}}, "Si_O_Si_bridges": 41, "oxygens_on_one_Si": 14, "O_O_bonds": 0}, "structure_from_the_learned_potentials": {"cell_angstrom": [10.5, 10.5, 30.0], "elements": "Si O O Si Si Si Si O O Si Si O Si O O O O O O Si O O Si O O O O Si O Si O Si O O O O O O Si O O O Si O Si O Si Si O Si O Si Si O O Si O O O O O O O Si O Si O O O O O O O O O Hf Hf Hf O O O Hf O Hf O Hf O Hf Hf Hf O O O Hf O O Hf Hf O O Hf Hf O O O Hf O O Hf O O Hf O O O O O Hf Hf O O Hf O O Hf O O Hf Hf O O O O O O O O O O O Hf O O O W O O O O W O O O Tb O O O Tb O Tb O W O O O O W Tb O O", "tags": "00011000001101010111011001100101111101110100111110001101111001001010101012121222221222212211211211212121112211121121212211221222211121121121112211111111111111111111111111", "positions_angstrom": [[0.76, 0.581, 5.9], [4.452, 4.374, 8.066], [8.65, 3.185, 6.79], [4.309, 2.446, 11.078], [9.792, 4.031, 10.553], [4.683, 7.5, 6.6], [5.706, 1.906, 5.993], [0.191, 9.733, 6.607], [2.17, 0.05, 5.248], [8.631, 1.666, 6.2], [7.165, 6.75, 10.817], [4.066, 8.068, 10.53], [9.533, 9.768, 7.75], [10.044, 1.551, 21.008], [4.379, 6.017, 5.987], [1.168, 0.115, 11.066], [1.183, 1.844, 6.826], [1.772, 8.428, 9.434], [1.398, 0.255, 13.609], [8.487, 0.659, 14.147], [5.341, 3.475, 5.728], [5.541, 9.941, 9.254], [6.842, 4.005, 11.895], [3.704, 10.429, 7.503], [3.813, 7.754, 7.956], [6.526, 8.585, 13.704], [0.132, 5.34, 11.095], [9.352, 4.511, 7.393], [2.787, 3.875, 6.09], [0.056, 5.876, 14.996], [4.206, 8.718, 5.61], [4.318, 9.431, 15.87], [10.083, 9.765, 9.279], [3.379, 0.173, 16.392], [8.734, 1.696, 15.35], [6.95, 0.684, 13.62], [7.197, 1.58, 5.45], [6.603, 8.229, 10.977], [3.219, 4.394, 9.18], [8.373, 3.846, 11.33], [8.646, 0.603, 7.443], [3.628, 3.86, 10.629], [1.56, 3.396, 7.037], [2.054, 3.38, 8.582], [3.096, 7.505, 9.356], [3.57, 1.819, 12.342], [10.135, 6.668, 11.85], [5.318, 9.11, 10.63], [0.016, 6.514, 13.425], [7.62, 7.162, 7.749], [9.89, 1.242, 5.207], [4.726, 0.668, 8.533], [5.877, 9.973, 13.36], [5.889, 2.828, 11.313], [8.622, 8.436, 7.746], [0.713, 9.259, 10.313], [7.281, 6.598, 9.217], [4.104, 1.501, 9.755], [5.209, 10.118, 11.885], [9.582, 4.357, 8.989], [0.354, 4.46, 6.758], [0.277, 8.163, 11.518], [4.675, 0.869, 5.273], [4.265, 4.461, 6.442], [9.04, 9.658, 14.347], [3.661, 10.243, 5.878], [2.72, 5.932, 9.428], [8.454, 5.859, 7.164], [8.562, 6.794, 11.633], [5.608, 1.663, 7.61], [9.443, 1.222, 12.849], [6.298, 7.531, 6.862], [10.074, 4.915, 21.201], [6.584, 1.58, 24.79], [7.815, 8.304, 20.296], [5.146, 1.579, 23.265], [6.483, 1.736, 19.294], [10.402, 5.074, 23.26], [6.258, 10.328, 22.978], [9.029, 5.073, 24.729], [3.732, 6.834, 22.785], [10.396, 1.578, 23.262], [10.213, 8.568, 21.184], [5.144, 8.58, 23.27], [3.73, 10.332, 22.782], [7.732, 10.327, 24.363], [8.991, 3.319, 22.777], [6.3, 6.898, 20.719], [7.734, 6.827, 24.363], [7.735, 3.324, 24.361], [1.35, 1.94, 16.985], [7.69, 5.469, 20.276], [3.773, 8.584, 24.742], [10.058, 8.251, 17.462], [7.381, 2.279, 20.866], [8.984, 6.829, 22.778], [3.94, 10.134, 20.535], [9.324, 10.209, 20.491], [1.332, 8.579, 24.79], [5.107, 5.172, 21.114], [2.482, 6.829, 24.367], [9.052, 3.315, 20.562], [6.267, 3.327, 22.969], [2.39, 1.437, 19.203], [7.914, 0.195, 19.104], [4.099, 3.481, 20.684], [1.018, 3.326, 22.97], [6.59, 5.075, 24.79], [1.776, 0.065, 17.689], [8.153, 8.721, 17.124], [1.552, 7.47, 17.796], [2.483, 3.327, 24.364], [3.017, 9.343, 18.796], [9.502, 6.747, 18.571], [1.011, 6.829, 22.977], [5.75, 6.158, 14.443], [1.009, 10.33, 22.976], [9.474, 6.734, 20.514], [2.479, 10.33, 24.366], [9.025, 8.579, 24.733], [0.749, 9.519, 16.267], [6.73, 9.056, 18.466], [3.774, 1.579, 24.739], [3.74, 3.325, 22.781], [8.408, 3.41, 16.316], [6.259, 6.83, 22.979], [1.338, 5.076, 24.79], [10.396, 8.58, 23.262], [5.15, 5.076, 23.266], [3.598, 6.45, 18.996], [5.745, 9.114, 16.575], [5.202, 8.644, 21.097], [8.981, 10.33, 22.776], [7.435, 5.3, 16.266], [6.426, 3.067, 16.057], [6.585, 8.578, 24.793], [4.766, 1.554, 21.045], [5.168, 3.276, 18.988], [1.332, 1.582, 24.791], [7.871, 3.139, 18.328], [2.979, 6.289, 16.764], [3.524, 8.026, 15.828], [3.778, 5.078, 24.735], [9.024, 1.574, 24.735], [1.591, 3.076, 18.488], [1.066, 6.578, 20.196], [2.319, 3.842, 20.057], [1.617, 6.028, 15.338], [9.872, 4.487, 15.355], [0.654, 1.498, 12.335], [6.338, 5.484, 11.386], [5.373, 10.497, 19.047], [6.789, 3.928, 13.522], [6.362, 4.986, 18.188], [6.052, 7.144, 18.744], [10.384, 3.36, 18.878], [0.158, 2.691, 10.913], [3.094, 1.645, 14.404], [9.77, 7.195, 15.629], [0.491, 8.864, 14.27], [4.583, 10.2, 14.384], [2.344, 7.579, 19.556], [4.154, 3.64, 14.555], [2.201, 4.427, 17.498], [4.732, 5.243, 16.641], [2.581, 8.631, 21.033], [5.657, 4.475, 15.024], [7.314, 7.584, 15.341], [0.062, 9.81, 18.824], [1.292, 2.76, 13.371]]}, "structure_after_r2SCAN": {"cell_angstrom": [10.5, 10.5, 30.0], "elements": "Si O O Si Si Si Si O O Si Si O Si O O O O O O Si O O Si O O O O Si O Si O Si O O O O O O Si O O O Si O Si O Si Si O Si O Si Si O O Si O O O O O O O Si O Si O O O O O O O O O Hf Hf Hf O O O Hf O Hf O Hf O Hf Hf Hf O O O Hf O O Hf Hf O O Hf Hf O O O Hf O O Hf O O Hf O O O O O Hf Hf O O Hf O O Hf O O Hf Hf O O O O O O O O O O O Hf O O O W O O O O W O O O Tb O O O Tb O Tb O W O O O O W Tb O O", "tags": "00011000001101010111011001100101111101110100111110001101111001001010101012121222221222212211211211212121112211121121212211221222211121121121112211111111111111111111111111", "positions_angstrom": [[0.76, 0.581, 5.9], [4.452, 4.374, 8.066], [8.65, 3.185, 6.79], [4.198, 2.462, 11.05], [9.794, 4.011, 10.546], [4.683, 7.5, 6.6], [5.706, 1.906, 5.993], [0.191, 9.733, 6.607], [2.17, 0.05, 5.248], [8.631, 1.666, 6.2], [7.052, 6.704, 10.804], [3.842, 8.263, 10.519], [9.533, 9.768, 7.75], [10.154, 1.84, 20.826], [4.379, 6.017, 5.987], [1.233, 0.062, 11.099], [1.183, 1.844, 6.826], [1.626, 8.402, 9.313], [1.613, 0.424, 13.649], [8.674, 0.826, 13.991], [5.341, 3.475, 5.728], [5.536, 9.938, 9.247], [6.845, 3.909, 11.848], [3.704, 10.429, 7.503], [3.813, 7.754, 7.956], [6.571, 8.84, 13.645], [0.008, 5.381, 11.101], [9.352, 4.511, 7.393], [2.787, 3.875, 6.09], [0.101, 6.094, 14.942], [4.206, 8.718, 5.61], [4.453, 9.697, 15.709], [10.045, 9.859, 9.28], [3.519, 0.395, 16.316], [8.797, 1.887, 15.215], [7.166, 0.875, 13.364], [7.197, 1.58, 5.45], [6.32, 8.091, 11.033], [3.204, 4.431, 9.157], [8.352, 3.681, 11.24], [8.646, 0.603, 7.443], [3.646, 3.919, 10.598], [1.56, 3.396, 7.037], [2.054, 3.38, 8.582], [3.002, 7.558, 9.315], [3.205, 1.901, 12.194], [10.01, 6.728, 11.811], [5.204, 9.153, 10.635], [-0.119, 6.617, 13.378], [7.62, 7.162, 7.749], [9.89, 1.242, 5.207], [4.726, 0.668, 8.533], [5.998, 10.242, 13.247], [5.763, 2.749, 11.457], [8.622, 8.436, 7.746], [0.68, 9.298, 10.279], [7.255, 6.639, 9.213], [4.073, 1.51, 9.731], [5.225, 10.261, 11.812], [9.582, 4.357, 8.989], [0.354, 4.46, 6.758], [0.176, 8.187, 11.434], [4.675, 0.869, 5.273], [4.265, 4.461, 6.442], [9.15, 9.806, 14.294], [3.661, 10.243, 5.878], [2.696, 5.965, 9.407], [8.454, 5.859, 7.164], [8.428, 6.837, 11.638], [5.608, 1.663, 7.61], [9.72, 1.297, 12.773], [6.298, 7.531, 6.862], [10.226, 5.158, 21.003], [6.71, 1.853, 24.603], [7.962, 8.546, 20.158], [5.272, 1.852, 23.077], [6.552, 1.996, 19.181], [10.528, 5.348, 23.073], [6.384, 10.601, 22.79], [9.155, 5.346, 24.541], [3.858, 7.108, 22.597], [10.522, 1.852, 23.074], [10.37, 8.857, 20.99], [5.27, 8.853, 23.082], [3.856, 10.605, 22.594], [7.857, 10.6, 24.175], [9.116, 3.592, 22.589], [6.483, 7.136, 20.558], [7.86, 7.1, 24.175], [7.861, 3.597, 24.173], [1.674, 2.246, 16.669], [7.849, 5.696, 20.129], [3.899, 8.857, 24.555], [10.152, 8.57, 17.327], [7.487, 2.552, 20.724], [9.11, 7.102, 22.59], [4.076, 10.376, 20.38], [9.437, 10.5, 20.336], [1.458, 8.852, 24.602], [5.227, 5.424, 20.912], [2.607, 7.102, 24.179], [9.138, 3.607, 20.354], [6.393, 3.6, 22.782], [2.414, 1.767, 19.007], [7.978, 0.455, 19.004], [4.172, 3.768, 20.5], [1.144, 3.6, 22.782], [6.716, 5.348, 24.602], [1.87, 0.356, 17.541], [8.253, 9.026, 17.022], [1.672, 7.768, 17.629], [2.609, 3.6, 24.176], [3.063, 9.643, 18.672], [9.659, 7.039, 18.426], [1.136, 7.102, 22.789], [5.962, 6.326, 14.187], [1.134, 10.603, 22.788], [9.641, 7.001, 20.353], [2.605, 10.603, 24.179], [9.151, 8.852, 24.545], [0.872, 9.775, 16.129], [6.82, 9.317, 18.346], [3.9, 1.852, 24.551], [3.866, 3.598, 22.593], [8.476, 3.593, 16.201], [6.385, 7.103, 22.791], [1.464, 5.349, 24.602], [10.521, 8.853, 23.075], [5.276, 5.349, 23.078], [3.739, 6.718, 18.764], [5.83, 9.299, 16.463], [5.375, 8.922, 20.899], [9.107, 10.603, 22.588], [7.519, 5.51, 16.092], [6.455, 3.329, 16.015], [6.711, 8.851, 24.605], [4.874, 1.832, 20.855], [5.219, 3.521, 18.812], [1.458, 1.855, 24.603], [7.952, 3.383, 18.212], [3.064, 6.616, 16.546], [3.609, 8.327, 15.548], [3.904, 5.351, 24.547], [9.15, 1.847, 24.548], [1.706, 3.394, 18.229], [1.226, 6.824, 20.036], [2.421, 4.172, 19.779], [1.678, 6.387, 15.127], [10.002, 4.697, 15.397], [0.973, 1.656, 12.315], [6.317, 5.346, 11.267], [5.443, 10.764, 18.862], [6.933, 3.977, 13.47], [6.393, 5.228, 17.998], [6.204, 7.385, 18.596], [10.477, 3.573, 18.594], [0.325, 2.789, 10.901], [3.094, 1.934, 14.563], [9.856, 7.427, 15.581], [0.651, 9.013, 14.137], [4.775, 10.596, 14.32], [2.483, 7.831, 19.374], [4.264, 3.878, 14.336], [2.253, 4.777, 17.234], [4.81, 5.564, 16.406], [2.777, 8.83, 20.876], [5.766, 4.699, 14.861], [7.458, 7.833, 15.229], [0.154, 10.144, 18.652], [1.292, 2.942, 13.479]]}, "notes_on_the_results": {"known_limit": "Where our DFT code holds a lanthanide's 4f shell in the core, it uses pslibrary's PAW files with an added f projector. That projector was set by agreement with VASP, so a repeat in VASP isn't wholly independent. "}, "run_times": ["melt and quench of 2 cells with the learned potential PET-MAD, 64 runs (170 atoms): 2,822 to 5,839 s each on 4 vCPUs (AMD EPYC, Intel Xeon).", "r²SCAN relaxation in our DFT code, 128 runs (170 atoms): 163 to 1,241 s each on 16 vCPUs (AMD EPYC, Intel Xeon).", "HSE06 single point in our DFT code, 3 runs (170 atoms): 606 to 1,069 s each on 16 vCPUs (AMD EPYC, Intel Xeon)."]}